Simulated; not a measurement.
{"formula": "ZrCrAs", "space_group": "P-62m", "property": "plasma frequency and Fermi velocity", "method": {"name": "r²SCAN", "program": "The DFT code and BoltzTraP2 26.3.1", "known_error": "In our tests on 28 metals, its plasma frequencies missed the measured ones by 13% in the median and were mostly too high, most of all in the magnets Fe and FeSn, at 1.7 and 2.6 times the measured."}, "notes": ["BoltzTraP2 interpolated the bands from 126 irreducible k-points. The sums over the Fermi surface are at 300 K, without spin–orbit coupling. The plasma frequency is Drude's, unscreened. All electrons are taken to have one mean free path λ, which isn't calculated. Correlations that make electrons heavier are left out.", "These are the figures of the magnetic order that is given, and can change much with that order.", "The remaining notes are on the crystal's structure and ground state.", "r²SCAN puts the magnetic metals Cr, Fe and Co too low in energy beside many of their compounds, so one that has been made can seem unstable, most of all where that element is among its competing phases.", "r²SCAN can give a metal moments that are too large, or that the real one lacks, and can choose the wrong order.", "r²SCAN's large moments on Cr made several metals' volumes over 5% too large in our tests."], "structure": {"cell": {"a": 6.783, "c": 3.795}, "sites": [["Zr", "3f", 0.4124, 0, 0], ["Cr", "3g", 0.7536, 0, 0.5], ["As", "1a", 0, 0, 0], ["As", "2d", "1/3", "2/3", 0.5]], "relaxed_in": "r²SCAN", "starting_structure": "a guess, made by putting other elements into a known structure and scaling its cell"}, "values": {"plasma_frequency_eV": 1.85, "rms_fermi_velocity_1e5_m_per_s": 1.75, "resistivity_times_mean_free_path_1e-16_ohm_m2": 32.4, "lowest_plasma_frequency_eV": 1.35, "highest_plasma_frequency_eV": 2.57, "resistivity_times_mean_free_path_along_best_axis_1e-16_ohm_m2": 18.8, "resistivity_times_mean_free_path_along_worst_axis_1e-16_ohm_m2": 50.7, "spin_polarisation_of_current_percent": -20}, "ground_state": {"method": "r²SCAN", "program": "dft", "energy_above_hull_meV_per_atom": 141, "magnetic_order": "ferromagnetic"}, "notes_on_the_results": {"notes": ["The plasma frequency is 1.35 eV in the ab plane and 2.57 along c, with a root mean square of 1.85.", "The resistivity times λ is 50.7 × 10⁻¹⁶ Ω m² in the ab plane and 18.8 along c, with a harmonic mean of 32.4.", "The mean plasma frequency is 1.17 eV for the majority spin and 1.44 eV for the minority spin, which add in squares. In these sums the two spins have 0.62 and 0.11 states per eV and atom, with root-mean-square velocities of 1.19 and 3.55 × 10⁵ m/s. With one relaxation time, the current's spin polarisation is 20%, in favour of the minority spin."]}, "run_times": {"this_property": ["r²SCAN single point with band energies, 3 runs (9 atoms, 832 k-points, spin-polarised): from 17 s (bands at 56 k-points) to 43 s (bands at 320 k-points) on 16 vCPUs (AMD EPYC), summing to 82 s.", "BoltzTraP2, band interpolation and Boltzmann transport, 2 runs (9 atoms): 4 s (11 bands, 56 irreducible k-points) and 4 s (12 bands, 126 irreducible k-points) on 4 vCPUs (AMD EPYC).", "Together these used 22 vCPU-minutes."]}}